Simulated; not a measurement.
{"formula": "Na2NiIO6", "space_group": "C2/m", "property": "plasma frequency and Fermi velocity", "method": {"name": "r²SCAN", "program": "The DFT code and BoltzTraP2 26.3.1", "known_error": "In our tests on 28 metals, its plasma frequencies missed the measured ones by 13% in the median and were mostly too high, most of all in the magnets Fe and FeSn, at 1.7 and 2.6 times the measured."}, "notes": ["BoltzTraP2 interpolated the bands from 476 irreducible k-points. The sums over the Fermi surface are at 300 K, without spin–orbit coupling. The plasma frequency is Drude's, unscreened. All electrons are taken to have one mean free path λ, which isn't calculated. Correlations that make electrons heavier are left out.", "These are the figures of the magnetic order that is given, and can change much with that order.", "The remaining notes are on the crystal's structure and ground state.", "Without a U, r²SCAN can turn an insulating oxide or halide with moments into a metal.", "r²SCAN can give a metal moments that are too large, or that the real one lacks, and can choose the wrong order."], "caution": "The crystal's structure or ground state is in some doubt; see the notes after the results.", "structure": {"cell": {"a": 9.25, "b": 5.403, "c": 5.397, "beta": 125.86}, "sites": [["Na", "4i", 0.2497, 0, 0.7623], ["Ni", "2a", 0, 0, 0], ["I", "2d", 0, 0.5, 0.5], ["O", "4i", 0.2586, 0, 0.3515], ["O", "8j", 0.0493, 0.2569, 0.7872]], "relaxed_in": "r²SCAN", "starting_structure": "a calculated one from the Alexandria database"}, "values": {"plasma_frequency_eV": 1.58, "rms_fermi_velocity_1e5_m_per_s": 1.45, "resistivity_times_mean_free_path_1e-16_ohm_m2": 29.8, "lowest_plasma_frequency_eV": 1.54, "highest_plasma_frequency_eV": 1.65, "resistivity_times_mean_free_path_along_best_axis_1e-16_ohm_m2": 28.0, "resistivity_times_mean_free_path_along_worst_axis_1e-16_ohm_m2": 32.0, "spin_polarisation_of_current_percent": -100}, "ground_state": {"method": "r²SCAN", "program": "dft", "energy_above_hull_meV_per_atom": 141, "magnetic_order": "ferromagnetic"}, "notes_on_the_results": {"notes": ["The plasma frequency is 1.65 eV at 26° from the normal to the bc plane, 1.55 along b and 1.54 at 9° from [10−1], with a root mean square of 1.58.", "The resistivity times λ is 28.0 × 10⁻¹⁶ Ω m² at 17° from the normal to the ab plane, 29.6 along b and 32.0 at 17° from a, with a harmonic mean of 29.8.", "The mean plasma frequency is 0.02 eV for the majority spin and 1.58 eV for the minority spin, which add in squares. In these sums the two spins have 0.00 and 0.50 states per eV and atom. With one relaxation time, the current's spin polarisation is 100%, in favour of the minority spin.", "The remaining notes are on the crystal's structure and ground state.", "The crystal lies 141 meV per atom above another structure of this formula, one from our own calculations in space group C2/c."]}, "run_times": {"this_property": ["r²SCAN single point with band energies, 3 runs (10 atoms, 960 k-points, spin-polarised): from 31 s (bands at 476 k-points) to 51 s (bands at 320 k-points) on 16 vCPUs (Intel Xeon), summing to 2.1 min.", "BoltzTraP2, band interpolation and Boltzmann transport, 2 runs (10 atoms, 8 bands): 5 s (205 irreducible k-points) and 5 s (476 irreducible k-points) on 4 vCPUs (AMD EPYC).", "Together these used 34 vCPU-minutes."]}}